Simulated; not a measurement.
{"formula": "Zn2SnO4", "space_group": "Cmmm", "property": "point defect", "of": {"defect": "N on O's site", "site": ["O", "4g", 0.2533, 0, 0]}, "method": {"name": "r²SCAN supercell at one k-point, searched from several starting structures in PBEsol, corrected for its size, and set against HSE06's band edges", "program": "VASP 6.6.1, with our DFT code for the band edges and the permittivity, and pydefect 0.10.1 for the correction", "known_error": "Twenty-four acceptors' levels were 0.26 eV from measured ones on average, and mostly too deep, and localised holes were up to 0.8 eV too deep; formation energies were 0.5 eV off for Schottky and Frenkel pairs, nearly all in halides, and a like calculation of neutral oxygen vacancies was 0.8 eV off."}, "notes": ["Charges from +1 to −1 were calculated, in a supercell of 63 atoms whose images lie 9.5 Å apart. There, at one mean-value k-point, away from Γ, VASP relaxed twelve defect structures with PBEsol, and then, with r²SCAN, the best at each charge that the defect held. A relaxation stops, often at its first step in the second functional, once it is predicted to gain under 4 meV more in the first or 8 meV in the second, and that gain is counted. One that runs out of steps may have up to 50 meV left. The size correction (after Kumagai and Oba) uses a static permittivity of 9 to 41 by axis. Of two sites it is on the one that is lowest at a charge of −1, by 0.74 eV in PBEsol. Its other charges were started only there, and on another site its levels may differ.", "The remaining notes are on the crystal's structure and ground state.", "The gap of an oxide of Zn, Cd, In or tetravalent Sn in r²SCAN is often half the real one."], "caution": "Some of these results are doubtful; see the notes after them.", "values": {"host_band_gap_eV": 2.48, "stable_charges": [0, -1], "further_charges_may_be_stable": true, "transition_levels": [{"charges": "0/-1", "above_valence_band_eV": 1.06, "below_conduction_band_eV": 1.43, "kind": "hole localised at the defect"}], "formation_energy_with_fermi_level_at_valence_band_top_eV": {"0": 3.06, "-1": 4.12}, "formation_energy_with_fermi_level_in_mid_gap_eV": 2.88, "growth_for_these_energies": {"favours_the_defect": "most", "chemical_potentials_from_elements_at_0_K_eV": {"N": -1.03, "O": -2.8}, "in_equilibrium_with": ["the phases into which the crystal would decompose, in its place", "N₂ gas at 1000 K and 1 bar", "elemental Sn", "solid SnO₂ from the Materials Project"]}, "unpaired_electrons": {"0": 1, "-1": 0}}, "structure": {"cell": {"a": 5.701, "b": 8.912, "c": 3.222}, "sites": [["Zn", "4i", 0, 0.163, 0], ["Sn", "2c", 0.5, 0, 0.5], ["O", "4g", 0.2533, 0, 0], ["O", "4j", 0, 0.2759, 0.5]], "relaxed_in": "r²SCAN", "starting_structure": "a guess, made by putting other elements into another crystal's structure, and relaxing or resizing it with learned potentials"}, "ground_state": {"method": "r²SCAN", "program": "our DFT code", "energy_above_hull_meV_per_atom": 51, "magnetic_order": "none"}, "notes_on_the_results": {"notes": ["Aligned by the mean electrostatic potential, HSE06's valence-band top lies 0.89 eV below r²SCAN's, and its conduction-band bottom 0.27 eV above r²SCAN's, whose gap is 1.33 eV with the supercell's settings. These values leave out spin–orbit coupling, which hardly changes the ground state's gap. Unless it is said below, a deep level stays put while those edges move, so its depth changes by that edge's shift.", "At the level (0/−1) the hole is localised on a single N (one with 2 Sn and 2 Zn neighbours). Its energy is taken from the orbital that it empties, in the distorted cell with that orbital filled, since r²SCAN would spread it out, and moves with the valence-band top from r²SCAN to HSE06. In our tests holes that spread this far over their neighbours came out 0.2 to 0.3 eV too deep in a cell of the usual size. It isn't known whether the defect can turn positive, since no starting structure put a second hole into the first one's distortion.", "At a charge of −1, it has 2 Zn at 1.95 Å and 2 Sn at 2.08 Å, where O had 2 Zn at 2.05 Å and 2 Sn at 2.14 Å. At a charge of 0 the defect has the localised hole. 48% of its orbital is on one N, with 22% in all on two Zn nearby. The N's 2 bonds to Zn, of 1.95 Å, lengthen by between 0.08 and 0.13 Å, and its 2 bonds to Sn, of 2.08 Å, lengthen by 0.06 Å.", "These energies put the crystal 51 meV per atom above its competing phases of other formulas, so it is taken as level with them, which narrows the chemical potentials' range or fixes them.", "The following capture's numbers are only for information, and aren't settled, since the carrier is loosely trapped, and in GaN such a one's emission came out 0.8 eV too low. At a charge of 0 the defect can capture an electron from the conduction-band bottom, which frees 1.43 eV. The atoms then move, by 2.2 amu^½ Å in mass-weighted distance, and give 0.76 eV to phonons, so the emission peaks at 0.66 eV. Of that relaxation, 0.35 eV is the correction for the cell's size, mostly for the ions' polarisation beyond it. The motion and its forces are only those within the cell. By the forces that set off that motion, the phonons' mean energy is 50 meV, and so the Huang–Rhys factor is 15. That makes the band 0.46 eV wide at half its height in the cold, and 0.53 eV at 300 K. The two states' parabolas cross 0.14 eV up, which is the classical barrier to capture without light. Any error in HSE06's gap passes into these energies.", "These further numbers aren't settled. A state at a charge of +1 isn't counted, since this method can't put a further, loosely held hole on the same footing as the trapped first one. If it is counted, then by r²SCAN's own states, at +1, 0 and −1, without the trapped one, (+1/0) lies 0.04 eV above the valence-band top. A carrier in a wide orbital is counted from its band edge there, and moves with it from r²SCAN to HSE06. The energy of so spread a hole depends on the cell. At its one k-point, the perfect crystal's highest filled level lies 0.03 eV below the valence-band top.", "By this method a hole also traps itself in the perfect crystal, by 0.55 eV, so no more than the rest of its depth binds it to the defect.", "N₂ and O₂ are taken as no richer than at 1000 K and 1 bar, and all else is at 0 K. No growth is in equilibrium with so unstable a crystal. Its own atoms' chemical potentials are on average 0.05 eV higher than those that are used, and one element's may be many times that, which would shift the formation energies, but not the levels.", "Only the nearest neighbours are listed, so longer bonds may be left out. HSE06 often makes so wide a gap too narrow, by a few tenths of an eV or, in the widest, by over 2 eV, so levels may lie further from one edge or both than is given, and one just inside the true gap may be missed. The edges' error also passes into the formation energies of charged states, and of those with a shallow or localised carrier.", "The remaining notes are on the crystal's structure and ground state.", "Another structure of this formula, one from the Materials Project in space group Imma, lies 32 meV per atom below the crystal."]}, "run_times": {"this_property": ["Our DFT code, r²SCAN single point (7 atoms, 120 k-points): 4 s on 4 vCPUs (AMD EPYC).", "Our DFT code, HSE06 single point with band energies (7 atoms, 225 k-points, bands at 3 k-points): 39 s on 16 vCPUs (AMD EPYC).", "Our DFT code, r²SCAN single point with band energies (7 atoms, 250 k-points, bands at 4 k-points): 6 s on 4 vCPUs (AMD EPYC).", "Our DFT code, r²SCAN DFPT Γ-point phonons, permittivity and Born charges with their ground state (7 atoms, 288 k-points, further k-points of its own for the field's response): 37 s on 16 vCPUs (AMD EPYC).", "pydefect, finite-size charge corrections, 20 runs: 2 to 4 s each on 4 vCPUs (AMD EPYC), summing to 55 s.", "Its runs, timed or not, include those on the perfect crystal, and any on an element, but not those behind its hull of competing phases."]}}